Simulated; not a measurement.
{"property": "core-level binding energies and their shifts (XPS)", "surface": "Ru(0001), with a quarter layer of O in hcp hollows (2×2)", "species": "MoF6 (molybdenum hexafluoride), adsorbed whole. Its Mo is bonded to 1 O of the surface; 3 of its F are each bonded to 1 Ru of the surface.", "structure_from": "r²SCAN+rVV10 in our DFT code relaxed it, after a search with a learned potential. It's a structure in which the adsorbate stays whole, but not the lowest.", "series": ["Core levels after adsorption of compounds of Mo on Ru(0001), with a quarter layer of O in hcp hollows (2×2), changing the ligands", "Core levels after adsorption of the compounds MF6 on Ru(0001), with a quarter layer of O in hcp hollows (2×2), changing the central atom M", "Core levels after adsorption of MoF6 on metals with adsorbed O, changing the metal, with its usual cover of O", "Core levels after adsorption of MoF6 on the metals, nitrides and oxides that meet in selective deposition, changing the surface", "Core levels after adsorption of MoF6 on Ru(0001), changing how the surface is ended"], "slab": "The slab was cut from the bulk crystal, with 4 atomic layers. The lowest 2 are held at the bulk's places. Here its cell has 64 Ru, 4 O, Mo and 6 F in all, on 1.01 nm², which makes 0.99 of the added species per nm².", "definition": "A binding energy is the energy that takes one electron out of that atom's core shell, with the other electrons relaxed and the nuclei held, as in the main line of an X-ray photoelectron spectrum (XPS). It counts from the Fermi level. For a shift from a gas, the clean face's work function is added. A shift is this line less the other, so that a positive one is a higher binding energy. Its initial-state part is the change in the depth of the shell's Kohn–Sham level without a hole, and its final-state part is the rest, which is negative where the hole is better screened. Satellites, multiplets and vibrations are left out.", "method": "Plane-wave PAW DFT in VASP 6.6.1, in r²SCAN, RPBE and PBEsol, all on that one structure, with a cutoff of 450 eV, real-space projectors, Gaussian smearing of 0.15 eV, a shifted 3×3 mesh, and the Coulomb kernel cut off across the vacuum. The PAW files are Ru, O, Mo_sv and F. Each energy is the difference of two self-consistent total energies, with and without the hole (ΔSCF). The hole is spherical and has no spin, and the rest of the core is frozen. The runs have no spin. The electron goes to the Fermi level. Our own classical correction, for a charge and its mirror image with the calculated dipole, takes out the repulsion of the hole's periodic images. Charges are Bader's, from critic2, and count the hole's own. They're only a rough guide to a shift, since a hole makes its atom's basin swell, and the border between two atoms of one element moves easily. So a species' gain of Bader electrons overstates what the hole draws from the slab, most of all where its atom is bonded to the surface. A bond here is a distance within about 0.4 Å of the sum of two covalent radii.", "scale": "The calculation gives only differences, so each functional is made to match one measured line of each element, which no shift depends on: Mo 3d5/2 at 227.9 eV from the Fermi level in molybdenum (as given by the X-Ray Data Booklet); F 1s at 694.31 eV in HF gas (as given by Beach, 1985); Ru 3d5/2 at 280 eV from the Fermi level in ruthenium (as given by the X-Ray Data Booklet); O 1s at 539.9 eV in H2O gas (as given by Ozaki et al., 2016).", "known_errors": "Our lab check was on faces of metals, clean and with atoms or small molecules. r²SCAN missed 19 measured shifts of the substrate's own top atoms by 0.07 eV on average, or 20% of their mean size (RPBE by 0.06 eV and PBEsol by 0.06 eV), and by 0.1 at most, and had the right sign in 15 of the 15 of 0.2 eV or more. It missed 34 binding energies by 0.20 eV on average, or 0.05% (RPBE by 0.26 eV and PBEsol by 0.27 eV), and by 0.7 at most. In a change of those from one species or surface to another it missed by 0.29 eV, or 23% of the changes' mean size. That met our own marks. It had no case like this one, with such a species on this sort of substrate, so these values' errors may be larger. A transition metal's own line in a compound is less sure: r²SCAN missed 6 measured shifts of Ti, Cr, Fe and Co between gases by 0.45 eV on average, or 18% (HSE06 by 0.30 eV). The scale of Mo is set in a metallic crystal, and carries over to other materials less well. On such scales r²SCAN's binding energies of gases were off from measurements by -0.1 to +0.1 eV for Sn, -1.2 to -0.3 eV for Ti, -1.1 to -0.3 eV for Cr, +0.3 to +0.4 eV for Fe and +0.2 to +0.9 eV for Co (at most 0.3%), and no other element was tested. A distance between such a line and another element's has that error too, and shifts between like compounds should be surer. On the molecules by which we chose the PAW files, r²SCAN's shifts differed on average from those of all-electron PySCF, whose whole core relaxes, by 0.17 eV for Mo (3%; 4 molecules; 0.04 eV in the final-state part alone), 0.03 eV for F (3%; 8 molecules; 0.01 eV in the final-state part alone), 0.34 eV for Ru (5%; 3 molecules; 0.07 eV in the final-state part alone) and 0.03 eV for O (2%; 8 molecules; 0.05 eV in the final-state part alone). In tests on Al, Cu or Ru, a line moved by 0.02 eV on average and 0.07 at most with the holes twice as far apart, at the same coverage (6 holes, in PBEsol); by 0.01 eV on average and 0.02 at most with a finer k-mesh (6 holes, in PBEsol); by 0.04 eV on average and 0.14 at most with a cutoff of 600 eV and exact projectors (6 holes, in r²SCAN). At the top of a tall species the holes' distance moved one by 0.11 eV. No thicker slab of a metal was tested. No shift of a surface species from a free molecule was checked against measurements, and such a one also has the error of the face's vacuum level. The lines are for this coverage, and include the field of the species in the other cells. In three PBEsol tests outside metals, a quarter of the coverage moved a line by 0.14 to 0.37 eV, or 14 to 27% of the species' change to the vacuum level. A line also depends on its structure: bonds 0.02 Å shorter moved one molecule's Hf 4f by 0.22 eV.", "doubts_on_the_structure": ["It counts as whole, but has 1 Mo–F bond stretched by over 18%, and so has gone part of the way to a reaction."], "substrate": {"about": "Its own lines are of a hole in a supercell of 96 atoms of the bulk crystal, at the slab's calculated lattice. The scales' crystals have lattices of their own, so even a pure metal's line can differ a little from the one that sets its scale.", "binding_energy_eV": {"Ru 3d5/2": {"r²SCAN": 279.99, "RPBE": 280.0, "PBEsol": 279.99}}, "clean_face's_work_function_eV": {"r²SCAN": 5.21, "RPBE": 5.02, "PBEsol": 5.3}, "work_function_with_the_species_in_r²SCAN_eV": 6.47}, "lines": [{"line": "Mo 3d5/2", "atom": "Mo1", "which_is": "Mo in MoF6, bonded to 6 F, and to O of the surface", "atoms_like_it_with_itself": 1, "bond_lengths_ang": {"F": [1.83, 1.84, 1.85, 2.1, 2.11, 2.18], "surface O": [2.12]}, "height_over_the_clean_face's_outermost_heavy_atom_ang": 1.5, "binding_energy_eV": {"r²SCAN": 230.82, "RPBE": 230.62, "PBEsol": 230.63}, "shifts": [{"from": "free MoF6's Mo bonded to 6 F", "eV": {"r²SCAN": -7.64, "RPBE": -7.28, "PBEsol": -6.98}, "initial-state_part_in_r²SCAN_eV": -2.89, "final-state_part_in_r²SCAN_eV": -4.75}], "in_r²SCAN": {"bader_charge_without_and_with_the_hole_e": [2.7, 2.27], "species'_gain_of_bader_electrons_with_the_hole": 1.22, "correction_for_the_hole's_images_already_included_eV": -0.01}}, {"line": "F 1s", "atom": "F2", "which_is": "F in MoF6, bonded to Mo, and to Ru of the surface", "atoms_like_it_with_itself": 3, "bond_lengths_ang": {"Mo": [2.11], "surface Ru": [2.13]}, "height_over_the_clean_face's_outermost_heavy_atom_ang": 0.8, "binding_energy_eV": {"r²SCAN": 683.42, "RPBE": 683.4, "PBEsol": 683.55}, "shifts": [{"from": "free MoF6's F bonded to Mo", "eV": {"r²SCAN": -4.52, "RPBE": -4.46, "PBEsol": -4.24}, "initial-state_part_in_r²SCAN_eV": -1.75, "final-state_part_in_r²SCAN_eV": -2.77}], "in_r²SCAN": {"bader_charge_without_and_with_the_hole_e": [-0.66, -0.03], "species'_gain_of_bader_electrons_with_the_hole": 0.58, "range_of_the_like_atoms'_initial-state_shifts_from_this_one_eV": [-0.24, 0.0], "correction_for_the_hole's_images_already_included_eV": 0.0}}, {"line": "F 1s", "atom": "F3", "which_is": "F in MoF6, bonded to Mo", "atoms_like_it_with_itself": 3, "bond_lengths_ang": {"Mo": [1.85]}, "height_over_the_clean_face's_outermost_heavy_atom_ang": 2.5, "binding_energy_eV": {"r²SCAN": 683.2, "RPBE": 683.27, "PBEsol": 683.36}, "shifts": [{"from": "free MoF6's F bonded to Mo", "eV": {"r²SCAN": -4.73, "RPBE": -4.59, "PBEsol": -4.43}, "initial-state_part_in_r²SCAN_eV": -1.94, "final-state_part_in_r²SCAN_eV": -2.79}], "in_r²SCAN": {"bader_charge_without_and_with_the_hole_e": [-0.55, 0.03], "species'_gain_of_bader_electrons_with_the_hole": 0.81, "range_of_the_like_atoms'_initial-state_shifts_from_this_one_eV": [-0.27, 0.11], "correction_for_the_hole's_images_already_included_eV": -0.04}}, {"line": "Ru 3d5/2", "atom": "Ru4", "which_is": "surface Ru bonded to O and 9 Ru, and to F of the species", "atoms_like_it_with_itself": 1, "bond_lengths_ang": {"O": [2.02], "Ru": "2.57 to 2.87", "species F": [2.14]}, "height_over_the_clean_face's_outermost_heavy_atom_ang": -1.1, "binding_energy_eV": {"r²SCAN": 280.25, "RPBE": 280.23, "PBEsol": 280.24}, "shifts": [{"from": "the substrate's own line", "eV": {"r²SCAN": 0.26, "RPBE": 0.23, "PBEsol": 0.25}, "initial-state_part_in_r²SCAN_eV": 0.31, "final-state_part_in_r²SCAN_eV": -0.05}], "in_r²SCAN": {"bader_charge_without_and_with_the_hole_e": [0.43, 0.1], "correction_for_the_hole's_images_already_included_eV": 0.0}}, {"line": "O 1s", "atom": "O5", "which_is": "surface O bonded to 3 Ru, and to Mo of the species", "atoms_like_it_with_itself": 1, "bond_lengths_ang": {"Ru": [2.02, 2.08, 2.08], "species Mo": [2.12]}, "height_over_the_clean_face's_outermost_heavy_atom_ang": 0.1, "binding_energy_eV": {"r²SCAN": 530.57, "RPBE": 530.65, "PBEsol": 530.92}, "in_r²SCAN": {"bader_charge_without_and_with_the_hole_e": [-0.94, -0.69], "correction_for_the_hole's_images_already_included_eV": 0.0}}, {"line": "Ru 3d5/2", "atom": "Ru6", "which_is": "surface Ru bonded to 9 Ru, and to F of the species", "atoms_like_it_with_itself": 2, "bond_lengths_ang": {"Ru": "2.56 to 2.75", "species F": [2.13]}, "height_over_the_clean_face's_outermost_heavy_atom_ang": -1.2, "binding_energy_eV": {"r²SCAN": 279.71, "RPBE": 279.74, "PBEsol": 279.76}, "shifts": [{"from": "the substrate's own line", "eV": {"r²SCAN": -0.28, "RPBE": -0.26, "PBEsol": -0.23}, "initial-state_part_in_r²SCAN_eV": -0.21, "final-state_part_in_r²SCAN_eV": -0.07}], "in_r²SCAN": {"bader_charge_without_and_with_the_hole_e": [0.21, -0.1], "correction_for_the_hole's_images_already_included_eV": 0.0}}], "agreement_of_the_functionals": {"shifts_whose_sign_they_agree_on": 5, "shifts_whose_sign_they_disagree_on": 0, "their_mean_span": "0.26 eV, or 8% of the shifts' mean size"}, "clean_face's_top_atoms'_binding_energies_in_r²SCAN_eV": ["O bonded to 3 Ru, 0.0 Å deep: 530.12", "Ru bonded to O and 9 Ru, 1.1 Å deep: 280.10", "Ru bonded to 9 Ru, 1.2 Å deep: 279.49", "Ru bonded to 12 Ru, 3.2 Å deep: 280.20"], "structure": {"about": "In Å, with z along the outward normal. The atoms with lines are numbered, and the rest of the species and the slab's nearest atoms follow.", "cell_ang": [[10.788, 0.0, 0.0], [-5.394, 9.343, 0.0], [0.0, 0.0, 21.0]], "atoms": ["Mo1 0.00 0.00 0.00", "F2 0.77 1.83 -0.70", "F3 -1.50 0.44 0.99", "Ru4 2.58 -0.03 -2.63", "O5 -1.34 0.76 -1.46", "Ru6 1.24 2.34 -2.71", "F 1.92 -0.54 -0.66", "F 0.97 0.81 1.34", "F -1.24 -1.63 -0.73", "F 0.34 -1.52 0.95", "Ru 0.01 -0.02 -2.74", "O 4.05 0.84 -1.56", "Ru -1.42 2.45 -2.67", "Ru -2.85 -0.01 -2.67", "Ru -1.41 -2.26 -2.72", "Ru -0.08 3.15 -4.75", "Ru 1.31 0.79 -4.77", "Ru 1.30 -2.27 -2.70", "Ru 2.62 -1.51 -4.76", "Ru 2.65 3.15 -4.73", "Ru 3.98 0.80 -4.78", "Ru -0.15 4.66 -2.66", "Ru 4.00 -2.32 -2.75", "Ru 2.71 4.65 -2.65", "Ru 3.99 2.46 -2.66", "Ru 5.43 -0.02 -2.66", "Ru -1.42 0.80 -4.81", "O 1.28 5.48 -1.54", "Ru -4.10 2.36 -2.74", "O 1.29 -3.88 -1.54", "Ru 6.67 -2.22 -2.66"]}, "run_times": ["the ground state of a slab in VASP, in PBEsol and then RPBE and then r²SCAN (75 atoms): 1,997 s on 16 vCPUs (AMD EPYC).", "a core hole of a slab in VASP, in PBEsol and then RPBE and then r²SCAN, 6 runs (75 atoms): 1,769 to 2,793 s each on 16 vCPUs (AMD EPYC, Intel Xeon)."]}